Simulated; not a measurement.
{"formula": "ScMn2C2", "space_group": "Fddd", "property": "relaxed structure and formation energy", "method": {"name": "r²SCAN", "program": "dft", "known_error": "On magnetic metals in our tests, it missed measured formation enthalpies by 0.08 eV per atom and volumes by 2% on average. Its competing phases and elements may have used any of our builds. Put on one zero, their energies agreed within 0.13 meV per atom in nine of ten, but about one magnetic run in fifty ended in another state."}, "notes": ["A learned potential took the relaxation's first steps, and DFT finished it. No distortion of lower symmetry was looked for, except any that an order of spins or orbitals brings, so the crystal may be unstable against one.", "The hull is built from a list of measured and predicted phases of these elements, in the same method. Most of those were relaxed by a learned potential and then loosely by DFT, which in a few left the potential's cell as it was.", "In our tests the cohesive energies of 22 transition metals missed by 0.4 eV per atom on average, and a compound carries its elements' errors in proportion.", "The states at the Fermi level are averaged over about 0.1 eV.", "The formation energy is relative to hcp Sc (ferromagnetic in r²SCAN, unlike the real metal; the moments lower that metal by about 40 meV per Sc atom), antiferromagnetic δ-Mn (lower in r²SCAN than its usual form) and graphite.", "Our list of phases has no other structure of this formula, so none was compared.", "r²SCAN can give a metal moments that are too large, or that the real one lacks, and can choose the wrong order."], "structure": {"origin_choice": 2, "cell": {"a": 6.29, "b": 8.095, "c": 8.457}, "sites": [["Sc", "8a", 0.125, 0.125, 0.125], ["Mn", "16g", 0.125, 0.125, 0.4883], ["C", "16f", 0.125, 0.4157, 0.125]], "relaxed_in": "r²SCAN", "before_relaxation": {"source": "a calculated one, made by putting other elements into a structure from the Materials Project or the Crystallography Open Database and relaxing it with the learned potential PET-OMat", "space_group": "Fddd", "origin_choice": 2, "cell": {"a": 6.218, "b": 8.043, "c": 8.588}, "sites": [["Sc", "8a", 0.125, 0.125, 0.125], ["Mn", "16g", 0.125, 0.125, 0.4867], ["C", "16f", 0.125, 0.4245, 0.125]]}}, "values": {"formation_energy_eV_per_atom": -0.248, "energy_above_hull_meV_per_atom": 84, "cohesive_energy_eV_per_atom": 5.39, "band_gap_eV": 0.0, "states_at_fermi_level_per_eV_per_atom": 0.51, "unenhanced_sommerfeld_coefficient_mJ_per_K2_per_mol_of_atoms": 1.2, "density_g_per_cm3": 5.52, "volume_Å3_per_atom": 10.76, "magnetic_order": "ferromagnetic", "kind_of_order_is_decided_in_this_method": true, "net_moment_μB_per_formula_unit": 2.49, "dimensions_of_bonding": 3, "is_polar": false, "nearest_neighbours_Å": {"Mn–C": 1.87, "Sc–C": 2.35}, "neighbours": {"Sc": "6 C (2 at 2.35 and 4 at 2.66 Å, the nearest two 180° apart), 10 Mn (4 at 2.74, 2 at 3.07 and 4 at 3.35 Å) and 4 Sc at 3.32 Å [ScC₆ octahedron, uneven bonds, angles 74 to 107°]", "Mn": "4 C (2 at 1.87 and 2 at 2.05 Å), 3 Mn (1 at 2.31 and 2 at 2.57 Å) and 5 Sc (2 at 2.74, 1 at 3.07 and 2 at 3.35 Å) [MnC₄ tetrahedron, angles 98 to 118°; 4 more Mn at 3.32 Å]", "C": "4 Mn (2 at 1.87 and 2 at 2.05 Å) and 3 Sc (1 at 2.35 and 2 at 2.66 Å)"}, "lowest_mixture_of_other_formulas": [{"formula": "Sc3MnC4", "space_group": "Immm", "share_of_atoms": 0.533, "formation_energy_eV_per_atom": -0.554, "structure_is_by_analogy": true}, {"formula": "Mn2C", "space_group": "Pnnm", "share_of_atoms": 0.3, "formation_energy_eV_per_atom": -0.077, "structure_is_by_analogy": true}, {"formula": "Mn4C", "space_group": "Pm-3m", "share_of_atoms": 0.167, "formation_energy_eV_per_atom": -0.076, "structure_is_from": "our own calculations"}], "energy_above_that_mixture_meV_per_atom": 84}, "notes_on_the_results": {"notes": ["Through its 6 C, Sc shares edges with 4 Sc and 6 Mn, and corners with 4 Sc (Sc–C–Sc 166°) and 12 Mn. Through its 4 C, Mn shares edges with 3 Sc and 3 Mn, and corners with 6 Sc and 6 Mn (Mn–C–Mn 116 to 160°).", "The relaxed crystal is itself among the listed phases, one from Alexandria."]}, "run_times": {"relaxation_and_ground_state": ["The learned potential PET-OMat, first guess at the structure, which DFT may not use (10 atoms): 12 s on 4 vCPUs (AMD EPYC).", "r²SCAN single point, 9 runs (10 atoms): from 7 s (288 k-points, light settings) to 29 s (288 k-points, spin-polarised, light settings) on 4 vCPUs (AMD EPYC), summing to 2.8 min.", "r²SCAN single point, 15 runs (spin-polarised): from 8 s (10 atoms, 288 k-points, light settings) to 64 s (40 atoms, 256 k-points) on 16 vCPUs (AMD EPYC), summing to 5.5 min.", "r²SCAN relaxation, 6 runs: from 10 s (10 atoms, 384 k-points, 6 steps) to 57 s (40 atoms, 90 k-points, spin-polarised, 7 steps) on 16 vCPUs (AMD EPYC), summing to 2.8 min.", "r²SCAN single point with band energies (10 atoms, 1,024 k-points, bands at 366 k-points, spin-polarised): 32 s on 16 vCPUs (AMD EPYC).", "Together these used 2.5 vCPU-hours."]}}